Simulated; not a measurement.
{"material": "amorphous Zr₃₆Hf₂₆La₂₆Mg₁₂ oxide", "nominal_atomic_percent": {"Hf": 9.45, "La": 9.45, "Mg": 4.36, "O": 63.64, "Zr": 13.09}, "how_its_cells_were_made": "The learned potential PET-MAD-S 1.6 cooled 6 melts of about 100 atoms (starting temperature 4100 to 4500 K) at 90 to 300 K/ps, with its pressure corrected to DFT's, to 45% of their starting temperature, and then to 300 K in a few ps. VASP, in r²SCAN+rVV10 without spin, then relaxed each glass's atoms and volume at 0 K. Springs kept the hot anions from pairing. So fast a quench leaves more disorder than a real glass has, and the composition may really crystallise or unmix.", "cell": "Number 2 of 6. One cell's values scatter about the glass's.", "atoms_in_the_cell": {"Hf": 10, "La": 8, "Mg": 5, "O": 63, "Zr": 13}, "structure": {"method": "A learned potential's quench, last relaxed in r²SCAN+rVV10 by our DFT code.", "cubic_cell_side_angstrom": 10.901, "positions_angstrom": {"Hf": [[9.02, 2.49, 3.07], [0.2, 8.15, 10.4], [0.58, 0.38, 9.18], [4.85, 2.06, 4.8], [9.06, 5.55, 4.47], [8.62, 9.63, 8.52], [0.89, 8.34, 2.96], [3.78, 10.2, 3.51], [2.79, 8.95, 8.47], [2.72, 2.88, 10.43]], "La": [[7.93, 2.71, 6.64], [8.66, 10.24, 1.44], [8.7, 2.52, 10.39], [0.43, 5.01, 1.7], [5.5, 0.74, 8.53], [7.2, 10.05, 5.46], [10.64, 7.86, 6.39], [6.3, 7.71, 3.08]], "Mg": [[2.97, 10.39, 0.58], [6.66, 4.51, 2.41], [6.0, 7.53, 8.33], [6.45, 5.57, 5.9], [8.46, 5.99, 8.07]], "O": [[7.85, 9.55, 3.38], [4.71, 7.21, 10.22], [2.36, 10.65, 7.61], [0.9, 2.01, 5.12], [10.47, 6.96, 3.64], [1.99, 5.57, 3.69], [7.83, 3.91, 3.91], [7.08, 8.29, 0.98], [5.13, 5.8, 2.57], [1.92, 4.0, 6.95], [9.6, 0.35, 9.95], [5.17, 3.15, 2.97], [10.78, 9.25, 8.55], [6.61, 9.28, 9.17], [3.33, 3.56, 4.9], [7.49, 6.84, 4.79], [2.02, 10.42, 2.41], [2.02, 7.95, 6.75], [0.12, 0.91, 7.22], [1.82, 3.17, 2.74], [10.25, 6.38, 0.22], [4.43, 9.41, 1.68], [1.57, 9.81, 10.24], [0.34, 9.51, 4.53], [10.73, 9.0, 1.38], [2.74, 8.36, 3.89], [6.54, 3.63, 0.63], [1.35, 4.57, 10.11], [5.78, 3.7, 5.85], [10.35, 4.03, 3.76], [10.37, 6.43, 8.4], [9.77, 3.54, 8.51], [1.89, 7.29, 9.34], [5.23, 0.68, 3.2], [0.95, 1.65, 0.15], [3.29, 0.67, 4.99], [7.98, 7.87, 7.58], [9.06, 8.52, 10.3], [7.51, 5.66, 9.84], [4.03, 10.04, 9.78], [8.1, 5.95, 2.2], [1.81, 7.15, 1.12], [4.72, 2.44, 10.2], [5.05, 9.06, 4.72], [10.85, 5.4, 5.91], [6.84, 2.96, 8.75], [6.27, 0.23, 0.2], [6.11, 1.07, 5.98], [1.96, 1.98, 8.81], [9.35, 9.87, 6.39], [7.69, 1.62, 1.88], [7.73, 0.44, 7.95], [3.34, 1.45, 1.09], [8.77, 1.32, 4.89], [9.78, 3.27, 1.33], [4.39, 5.99, 5.57], [3.23, 4.51, 0.95], [3.77, 4.55, 9.14], [5.76, 5.54, 7.83], [8.32, 5.01, 6.37], [10.38, 0.88, 2.92], [4.07, 2.28, 7.12], [4.49, 8.47, 7.43]], "Zr": [[5.81, 4.32, 9.69], [3.64, 4.59, 3.0], [1.27, 1.4, 2.1], [10.48, 0.33, 5.26], [2.18, 1.57, 6.72], [1.2, 4.11, 4.89], [0.4, 4.72, 8.27], [3.65, 7.79, 5.63], [4.1, 4.33, 6.93], [2.99, 6.2, 10.62], [5.53, 9.14, 10.86], [8.33, 6.75, 0.38], [5.53, 1.79, 1.3]]}}, "density": {"method": "The volume that VASP's r²SCAN+rVV10 gave after the learned potential's quench.", "known_error": "It was 4% from the measured density (root mean square) in 45 oxide glasses and dense films.", "g_per_cm3": 6.68}, "thermal_conductivity": {"method": "Calculated by the harmonic theory of Allen and Feldman, in r²SCAN+rVV10 without spin, by our plane-wave PAW DFT code. That relaxed the cell's atoms again at its volume, to 0.003 eV/Å, and found its force constants by perturbation theory, at 500 eV and Γ. They were interpolated to 4×4×4 wavevectors, with the long-ranged forces of the Born charges. A mode's diffusivity sums its couplings to the others by the heat flux, and we gave that sum's delta function a Gaussian's standard deviation of 1.1 meV, which is four spacings of the lower half of the modes. The modes have Bose–Einstein statistics, and the structure is frozen at every temperature. Anharmonicity, the long free paths of sound waves, any electrons' heat and a film's interfaces are left out.", "known_error": "It usually reads low, and it failed its check on films. For about 55 bulk oxide glasses at room temperature, it gave a median 0.8 of the measured value, and 0.65 to 1.1 for eight in ten. About a quarter of those were measured as diffusivities, which we multiplied by our own heat capacities. For 19 oxide and nitride films the median was 0.8 too, but that range was 0.5 to 1.6, and it predicted the changes between one laboratory's films no better than assuming none. In–Zn and In–Ga–Zn oxides read 0.45 to 0.75, and no oxide of Hf or Zr could be checked. Other temperatures are nearly unchecked, and the cold values can be much lower still, as Si₃N₄'s was at 100 K.", "at_300_k_w_per_m_k": 0.893, "along_x_y_and_z_at_300_k_w_per_m_k": [0.921, 0.866, 0.892], "by_temperature_w_per_m_k": {"100 K": 0.439, "150 K": 0.616, "200 K": 0.743, "250 K": 0.831, "300 K": 0.893, "400 K": 0.968, "500 K": 1.01, "600 K": 1.03}}, "dielectric_response": {"method": "Perturbation theory in r²SCAN+rVV10 by our DFT code, on a shifted 2×2×2 mesh, with the ions' part from the harmonic modes at Γ. One soft mode can dominate that part in a cell.", "known_error": "These weren't themselves checked against measurements. In 356 oxide cells both constants were a median 2% above those of a method in VASP, whose static constant erred by about 25% against measured oxides. That one was 1.6 to 1.8 times too high for five of nine films with much La or Zr, and only 0.4 to 0.6 of the four highest measured constants, those of Nb₂O₅, SrTa₂O₆, LaLuO₃ and a bismuth borate.", "electronic_dielectric_constant": 4.37, "static_dielectric_constant": 23.5, "mean_born_charges_e": {"Hf": 4.96, "La": 4.24, "Mg": 2.12, "O": -2.51, "Zr": 4.93}}, "notes_on_the_results": {"remarks": ["1 of the 6 melts showed Bragg peaks at first, and ended amorphous only when cooled again, faster."]}, "run_times": ["r²SCAN+rVV10 relaxation, perturbation theory with a field and Allen–Feldman sums in our DFT code (99 atoms): 754 s on 16 vCPUs (AMD EPYC)."]}